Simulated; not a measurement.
{"formula": "Eu2CdZn", "space_group": "P4/mmm", "property": "optical response and colour of a metal", "method": {"name": "r²SCAN", "program": "dft", "known_error": "In our tests on 21 metals, its reflectance near 633 nm missed the measured one by 4 percentage points in the median, but by 19 to 28 in copper, TiN and AuAl₂, and in an earlier test by 38 in VN."}, "notes": ["The spectrum is that of independent particles, without local fields or spin–orbit coupling. The free electrons' damping isn't calculated, but taken as 0.1 eV. The transitions between bands are smeared by 0.1 eV, and their lifetimes, which would smooth peaks and dips, are left out.", "A reflectance is a flat surface's at normal incidence, and the colour is that of its mirror reflection in daylight. They and ε are means over polarisations. The film is free-standing and has that mean ε, and the sunlight is AM1.5G. The sphere is far smaller than the wavelength, and a value for a range is a mean over photon energy. The dip is the lowest clear local minimum from 390 to 750 nm, and its place is only rough.", "These are the figures of the magnetic order that is given, and can change much with that order. The plasma energy and colour can be far off if the moments are false. r²SCAN misplaces the f levels of Eu, so the transitions from or to them are unreliable.", "The lowest plasmon is taken as the first energy at which ε₁ rises through zero with an ε₂ under 2, or under 5 if that zero is sharp. The strongest peak of energy loss can lie far higher. Over 8 eV ε₁ often grazes zero, so the plasmon can be many eV wide, and another zero could have counted. Its energy hasn't been tested against measurement.", "The remaining notes are on the crystal's structure and ground state.", "r²SCAN puts Eu's filled 4f levels too high, which narrows the gap of a compound of divalent Eu or closes it, and its volume can be 5% too small.", "r²SCAN can choose the wrong magnetic order in a metal."], "caution": "The crystal's structure or ground state is in some doubt; see the notes after the results.", "values": {"unscreened_plasma_energy_of_free_electrons_eV": 3.33, "polarisation_of_plasmon_and_onset": "none, as they are those of the mean ε", "lowest_plasmon_eV": 8.86, "interband_onset_eV": null, "reflectance_percent": {"450 nm": 49, "550 nm": 45, "633 nm": 50, "650 nm": 52}, "permittivity_at_633_nm": {"ε1": -3.1, "ε2": 10}, "dip_in_reflectance": {"wavelength_nm": 560, "reflectance_percent": 45}, "interband_ε2": {"0.5 eV": 51, "0.75 eV": 51, "1 eV": 29, "1.25 eV": 27, "1.5 eV": 15, "2 eV": 10, "3 eV": 9.5, "5 eV": 4.0}, "plasmonic_quality_−ε1/ε2_at_633_nm": 0.3, "colour_CIELAB": {"L*": 74, "a*": 4, "b*": -2, "C*": 5}, "sunlight_absorbed_by_an_opaque_piece_percent": 41, "daylight_through_a_10_nm_film_percent": 39, "width_of_hyperbolic_range_eV": 0.0, "absorption_of_a_small_sphere_in_water_um2_per_um3": {"400 to 700 nm": 24, "700 to 1350 nm": 6.9}, "mean_interband_ε2_from_800_to_2500_nm": 35}, "structure": {"cell": {"a": 3.817, "c": 7.606}, "sites": [["Eu", "2g", 0, 0, 0.2648], ["Cd", "1c", 0.5, 0.5, 0], ["Zn", "1d", 0.5, 0.5, 0.5]], "relaxed_in": "r²SCAN", "starting_structure": "a calculated one from the Alexandria database"}, "ground_state": {"method": "r²SCAN", "program": "dft", "energy_above_hull_meV_per_atom": 2, "magnetic_order": "antiferromagnetic"}, "notes_on_the_results": {"notes": ["The free electrons' plasma energy is 3.33 eV (3.3 across c and 3.4 along c). With the transitions between bands, the lowest plasmon lies at 8.86 eV, where the mean ε₁ rises through zero and ε₂, with the free electrons' part, is 1.0.", "Up to 8 eV, the mean ε₂ of the transitions between bands has a local peak of 2.8 at 6.9 eV. It is already over 1 at 0.3 eV, the lowest energy that is looked at, so no onset is given. A clear window, in which it stays under 1 just above the plasmon, is looked for only where the plasmon lies under 5 eV.", "At 633 nm, depending on the polarisation, it reflects 51% across c and 48% along c, a contrast of 4 points by the unrounded values.", "The absorption of a small sphere of it in water has no strong, clear peak between 0.5 and 5 eV, but rises to 126 μm² per μm³ by 5 eV. The sphere's plasmon needs ε₁ near −3.5 and a small ε₂.", "From 6.62 eV to 6.80 eV, ε₁ is negative for one polarisation and positive for another. But to count as hyperbolic it has to be larger in size than ε₂ in both, and no such range is 0.05 eV wide. Within that stretch it comes nearest at 6.72 eV, where ε is −0.47 + 2.2i across c and 0.22 + 2.7i along c.", "The remaining notes are on the crystal's structure and ground state.", "Learned potentials relaxed some other structures of this formula and put them higher, and DFT didn't calculate them, so one may still be lower."]}, "run_times": {"this_property": ["r²SCAN single point with independent-particle optics (8 atoms, 392 k-points, 196-point k-mesh for the optics, 176 bands, k·p interpolation between the k-points, spin-polarised): 3.9 min on 4 vCPUs (Intel Xeon)."]}}